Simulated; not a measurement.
{"formula": "LaY3Mo4O14", "space_group": "P-1", "property": "a calculation that gave no result", "of": {"calculation": "magnetocrystalline anisotropy", "settings": {"functional": "r2SCAN", "self-consistent": false}}, "method": {"name": "magnetocrystalline anisotropy, for the crystal as relaxed in r²SCAN+U (U = 2.7 eV on Mo)", "program": "dft"}, "notes": ["The remaining notes are on the crystal's structure and ground state.", "The gap in r²SCAN+U may be too narrow, but a U on Mo or W can also open a gap in a crystal that is really a metal.", "r²SCAN+U can choose the wrong magnetic order, or give one to a crystal that really has none.", "With a U, an order of the d orbitals can distort a crystal far more than it really does."], "structure": {"cell": {"a": 7.306, "b": 7.318, "c": 7.346, "alpha": 60.28, "beta": 60.43, "gamma": 60.16}, "sites": [["La", "1a", 0, 0, 0], ["Y", "1b", 0, 0, 0.5], ["Y", "1f", 0.5, 0, 0.5], ["Y", "1g", 0, 0.5, 0.5], ["Mo", "1c", 0, 0.5, 0], ["Mo", "1d", 0.5, 0, 0], ["Mo", "1e", 0.5, 0.5, 0], ["Mo", "1h", 0.5, 0.5, 0.5], ["O", "2i", 0.1306, 0.1297, 0.611], ["O", "2i", 0.1591, 0.1706, 0.0891], ["O", "2i", 0.1662, 0.5694, 0.1029], ["O", "2i", 0.1668, 0.5897, 0.6592], ["O", "2i", 0.4082, 0.8414, 0.3282], ["O", "2i", 0.4191, 0.8317, 0.9139], ["O", "2i", 0.4253, 0.3999, 0.3411]], "relaxed_in": "r²SCAN+U (U = 2.7 eV on Mo)", "starting_structure": "a guess, made by putting other elements into another crystal's structure, and relaxing or resizing it with learned potentials"}, "ground_state": {"method": "r²SCAN+U", "program": "dft", "energy_above_hull_meV_per_atom": 2, "magnetic_order": "ferromagnetic"}, "notes_on_the_results": {"notes": ["The anisotropy is not settled, since r²SCAN loses the gap that the crystal has in its ground state; and since the spins' response to spin–orbit coupling could not be solved in second variation. The finest k-mesh has 125 points, with a smearing of 0.1 eV.", "The remaining notes are on the crystal's structure and ground state.", "The crystal's relaxation began in space group R-3m with 22 atoms in the primitive cell, and didn't keep that symmetry.", "The gap depends on the magnetic order: on the k-points of the final runs in r²SCAN+U, an order with opposed spins at +9.6 meV per Mo has a gap about 0.4 eV wider than the given order's."]}, "run_times": {"this_calculation": ["r²SCAN single point with force-theorem magnetic anisotropy, stopped by an error (22 atoms, 60 k-points, spin-polarised): 64 s on 16 vCPUs (AMD EPYC).", "r²SCAN single point, 2 runs (22 atoms, spin-polarised): 44 s (60 k-points) and 50 s (5×5×5 k-mesh) on 16 vCPUs (AMD EPYC).", "pymatgen, Ewald sums of magnetic dipoles: 2 s on 4 vCPUs (AMD EPYC).", "Together these used 42 vCPU-minutes."]}}